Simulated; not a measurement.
{"material": "amorphous SiO₂/largely crystalline HfO₂ with an oxide layer of 75% Ho and 25% Nb", "family": "dipole layers between amorphous silica and largely crystalline hafnia", "design": {"dopant": "Nb", "codopant": "Ho", "share": 75}, "added_cations_1e14_per_cm2": {"Ho": 5.44, "Nb": 1.81}, "method": "Learned potentials made this structure. NEP89 quenched the two films, and PET-MAD relaxed them, and then, with every mass set to 25 u, melted the middle of the stack at 5000 K, held it at 3200 K for 4.5 ps, cooled it to 1400 K in 9 ps and then to 100 K, and relaxed it. r²SCAN in our DFT code at 500 eV (PAW, Γ point, dipole correction) then relaxed it for up to 12 steps, towards 0.12 eV/Å. Atoms tagged 0 stayed where the potentials put them, and those tagged 2 moved as one body. The undoped stacks' and crystalline oxides' values were calculated beforehand in our DFT code, with the same PAW files. A threshold shift is the vacuum step of a blank, which is the same stack with a layer of HfO₂, less this stack's. The learned potential is poor for open 4f shells, so it melted Y in place of Ho, and only the DFT relaxation tells the two apart. There Ho is trivalent, with its 4f electrons held in the core, so their levels are left out of the gap.", "check_against_measurements": "This method missed its check: for six elements, differences between mean shifts were 0.32 V off, where 0.25 was allowed and predicting no change gives 0.44. That supports a large change's direction, and not its size. The other quantities are unchecked. No measured shift was compared for Ho. No measured shift was compared for Nb.", "limits": "There is no silicon channel, gate metal or fixed charge, and the layer was put at the interface by hand. The potentials have no explicit long-range electrostatics. PET-MAD's energies favour large dipoles more than r²SCAN's do, so it probably exaggerates differences between layers. The slab's free faces can set its gap. The melt's height is fixed by an assumed volume for each oxide, which the added thickness mostly repeats.", "note": "This is one small glass. Its step scatters from glass to glass by 0.6 to 1.2 V, depending on the layer, so only the mean of many is a prediction. A state's shares are as our DFT code divides it among the atoms, and another division would give other shares.", "caution": "Some of these results are doubtful; see the notes after them.", "zero_of_the_shifts": "The blank only adds HfO₂ to HfO₂, which should shift nothing, yet its vacuum step lies 0.26 ± 0.05 V from that of the stack with no layer, for an unknown cause. So the zero of these shifts is unsure by about that much, and those from the blank were mostly more negative than the measured ones.", "threshold_shift_of_all_cells_V": {"mean": -0.393, "standard_error": 0.077, "cells": 127, "mean_from_the_stack_with_no_layer": -0.137}, "r2SCAN": {"vacuum_step_hafnia_less_silica_eV": -0.049, "slab_gap_eV": 3.116, "highest_filled_state_shares": {"Si": 0.0, "O": 0.96, "Hf": 0.04, "Nb": 0.0, "Ho": 0.0}, "lowest_empty_state_shares": {"Si": 0.0, "O": 0.36, "Hf": 0.1, "Nb": 0.49, "Ho": 0.04}, "threshold_shift_V": -1.477, "largest_force_left_eV_per_angstrom": 0.092, "dopants": {"Ho": {"effective_coordination_number": 4.9, "oxygen_bond_angstrom": 2.228, "share_of_its_oxygens_on_Si": 0.4, "share_of_its_oxygens_on_Hf": 0.68}, "Nb": {"effective_coordination_number": 5.06, "oxygen_bond_angstrom": 1.954, "share_of_its_oxygens_on_Si": 0.0, "share_of_its_oxygens_on_Hf": 0.91}}, "Si_O_Si_bridges": 42, "oxygens_on_one_Si": 12, "O_O_bonds": 0}, "structure_from_the_learned_potentials": {"cell_angstrom": [10.5, 10.5, 30.0], "elements": "Si Si O O Si O Si O Si Si O O O O O O Si O O Si O O Si O O O O O Si O O O O Si O O Si Si O O Si O Si Si O O Si Si O O O O O O Si O O O O O O O Si O O Si O Si Si O O Si O O O Hf Hf O Hf Hf O Hf Hf O O O O O O Hf O O O O O O O O O Hf Hf O O O Hf Hf O O O Hf O O O O Hf O Hf O O Hf Hf O Hf Hf Hf Hf O O O O O Hf O Hf O O O O O Hf O O O Hf O Nb Ho O O Ho O Ho O Nb Ho Ho O O O O O Ho O O O O", "tags": "1010111100011110001000011011000000011001111000111010100111000110000100011122122211121221221112212221211211121222212111221211212111222211212111221111111111111111111111", "positions_angstrom": [[7.668, 1.189, 13.414], [3.743, 7.962, 6.444], [8.325, 4.883, 14.668], [6.683, 7.696, 8.339], [7.137, 4.246, 13.755], [1.166, 7.699, 9.879], [5.34, 7.512, 16.895], [2.716, 5.669, 9.602], [7.82, 4.75, 7.497], [2.595, 2.684, 7.774], [5.491, 1.182, 6.61], [1.454, 0.791, 12.842], [2.025, 7.693, 13.479], [7.444, 8.186, 12.356], [6.752, 9.736, 10.251], [7.615, 5.301, 9.016], [2.109, 6.927, 8.754], [10.08, 1.79, 8.61], [6.017, 6.805, 10.7], [6.416, 6.373, 9.224], [4.412, 10.348, 8.572], [3.906, 3.559, 8.093], [4.159, 0.345, 7.036], [4.745, 0.643, 11.075], [6.824, 7.421, 16.289], [9.396, 4.462, 7.334], [3.795, 10.373, 13.372], [6.119, 0.71, 13.456], [6.806, 7.455, 6.727], [1.114, 6.364, 7.622], [6.284, 1.548, 9.107], [2.072, 2.208, 9.21], [2.573, 7.153, 5.592], [4.028, 4.717, 9.214], [5.128, 5.672, 8.561], [10.467, 2.718, 13.609], [10.442, 8.826, 9.631], [6.64, 1.864, 7.541], [7.368, 5.939, 6.472], [1.99, 3.46, 12.011], [0.919, 2.228, 12.414], [7.64, 2.799, 13.106], [7.907, 9.415, 11.386], [9.496, 8.738, 6.799], [3.752, 9.564, 6.144], [1.523, 3.654, 7.1], [4.731, 0.953, 12.667], [0.714, 1.382, 9.649], [4.318, 3.932, 10.599], [0.493, 5.216, 5.404], [6.817, 5.461, 12.681], [6.892, 3.44, 7.264], [8.422, 0.618, 14.743], [9.544, 8.254, 8.36], [1.056, 6.641, 6.03], [0.62, 5.703, 14.148], [9.351, 8.882, 10.806], [0.766, 10.235, 9.554], [3.296, 7.754, 8.008], [2.926, 1.389, 6.883], [8.011, 1.134, 7.144], [0.149, 2.004, 11.003], [3.646, 3.752, 12.083], [10.473, 7.84, 5.847], [5.292, 7.533, 6.112], [9.605, 1.288, 7.116], [10.063, 10.273, 6.734], [5.549, 0.251, 9.743], [0.107, 3.94, 6.396], [7.954, 8.522, 6.257], [10.096, 2.412, 6.008], [6.332, 6.96, 12.291], [9.538, 0.197, 17.392], [3.611, 1.319, 17.214], [1.994, 4.065, 22.779], [8.713, 0.564, 24.161], [2.386, 0.486, 20.608], [4.712, 7.57, 22.585], [3.467, 0.566, 24.17], [6.128, 2.316, 23.06], [3.322, 6.566, 19.546], [0.854, 7.371, 15.276], [3.687, 8.606, 14.052], [9.964, 4.068, 22.575], [1.255, 2.228, 20.908], [9.963, 0.567, 22.578], [4.763, 2.32, 24.537], [5.134, 8.298, 18.328], [4.712, 0.57, 22.582], [0.88, 5.816, 23.06], [8.805, 3.099, 19.824], [6.172, 9.29, 20.871], [6.341, 2.45, 20.84], [9.962, 7.568, 22.575], [1.993, 7.568, 22.78], [0.392, 2.6, 18.449], [10.011, 2.319, 24.535], [7.571, 9.317, 24.584], [7.57, 5.812, 24.589], [4.889, 2.253, 18.587], [6.128, 9.316, 23.062], [3.338, 8.942, 20.547], [6.076, 5.996, 20.8], [2.32, 2.317, 24.596], [4.989, 7.713, 20.311], [6.931, 0.595, 20.411], [1.587, 0.074, 18.726], [2.321, 9.317, 24.595], [1.165, 5.694, 21.051], [3.465, 7.566, 24.172], [7.242, 0.566, 22.769], [4.713, 4.074, 22.585], [1.992, 0.566, 22.782], [6.757, 1.127, 18.433], [0.88, 2.316, 23.064], [4.16, 1.023, 19.911], [2.782, 5.525, 17.836], [9.989, 6.241, 16.59], [10.012, 9.313, 24.535], [8.716, 7.563, 24.162], [8.795, 1.955, 18.136], [7.569, 2.314, 24.584], [0.182, 3.997, 20.222], [10.178, 9.684, 19.079], [0.879, 9.316, 23.063], [1.807, 7.515, 20.556], [7.243, 4.066, 22.77], [1.014, 1.706, 15.958], [8.602, 3.284, 16.783], [0.764, 5.209, 18.635], [7.239, 7.564, 22.777], [3.465, 4.066, 24.171], [10.011, 5.814, 24.532], [8.716, 4.064, 24.16], [0.885, 9.449, 20.941], [8.862, 8.309, 18.219], [4.762, 5.817, 24.546], [4.713, 6.007, 17.036], [2.319, 5.817, 24.591], [7.29, 4.547, 19.994], [0.56, 7.787, 19.045], [3.312, 3.57, 18.519], [4.764, 9.319, 24.541], [6.125, 5.814, 23.068], [6.189, 3.808, 18.454], [9.577, 6.453, 18.414], [8.21, 9.219, 16.213], [1.973, 9.374, 15.43], [4.288, 2.494, 12.836], [1.692, 5.902, 12.333], [2.175, 7.15, 16.815], [10.207, 4.045, 15.306], [5.938, 4.021, 14.795], [1.927, 2.462, 17.33], [0.29, 0.251, 14.531], [3.012, 9.536, 17.286], [5.073, 7.568, 13.104], [8.824, 0.328, 19.973], [9.21, 5.514, 20.191], [4.523, 8.557, 15.911], [1.892, 4.134, 16.458], [6.892, 4.906, 16.494], [9.88, 8.686, 15.057], [8.292, 0.294, 12.169], [3.597, 5.195, 12.757], [7.766, 5.797, 18.347]]}, "structure_after_r2SCAN": {"cell_angstrom": [10.5, 10.5, 30.0], "elements": "Si Si O O Si O Si O Si Si O O O O O O Si O O Si O O Si O O O O O Si O O O O Si O O Si Si O O Si O Si Si O O Si Si O O O O O O Si O O O O O O O Si O O Si O Si Si O O Si O O O Hf Hf O Hf Hf O Hf Hf O O O O O O Hf O O O O O O O O O Hf Hf O O O Hf Hf O O O Hf O O O O Hf O Hf O O Hf Hf O Hf Hf Hf Hf O O O O O Hf O Hf O O O O O Hf O O O Hf O Nb Ho O O Ho O Ho O Nb Ho Ho O O O O O Ho O O O O", "tags": "1010111100011110001000011011000000011001111000111010100111000110000100011122122211121221221112212221211211121222212111221211212111222211212111221111111111111111111111", "positions_angstrom": [[7.764, 1.263, 13.391], [3.743, 7.962, 6.444], [8.574, 4.966, 14.579], [6.683, 7.696, 8.339], [7.307, 4.312, 13.787], [1.174, 7.717, 9.866], [5.677, 7.752, 16.832], [2.715, 5.667, 9.587], [7.82, 4.75, 7.497], [2.595, 2.684, 7.774], [5.491, 1.182, 6.61], [1.488, 0.853, 12.863], [2.165, 7.829, 13.445], [7.49, 8.21, 12.323], [6.743, 9.73, 10.232], [7.615, 5.301, 9.016], [2.109, 6.927, 8.754], [10.08, 1.79, 8.61], [6.037, 6.793, 10.709], [6.416, 6.373, 9.224], [4.412, 10.348, 8.572], [3.906, 3.559, 8.093], [4.159, 0.345, 7.036], [4.806, 0.729, 11.085], [7.168, 7.651, 16.245], [9.396, 4.462, 7.334], [3.868, 10.474, 13.338], [6.2, 0.82, 13.482], [6.806, 7.455, 6.727], [1.114, 6.364, 7.622], [6.284, 1.548, 9.107], [2.072, 2.208, 9.21], [2.573, 7.153, 5.592], [4.028, 4.717, 9.214], [5.128, 5.672, 8.561], [10.546, 2.818, 13.618], [10.451, 8.845, 9.621], [6.64, 1.864, 7.541], [7.368, 5.939, 6.472], [2.043, 3.508, 12.001], [0.965, 2.29, 12.419], [7.734, 2.87, 13.08], [7.915, 9.454, 11.366], [9.496, 8.738, 6.799], [3.752, 9.564, 6.144], [1.523, 3.654, 7.1], [4.822, 1.06, 12.678], [0.716, 1.393, 9.659], [4.346, 3.95, 10.591], [0.493, 5.216, 5.404], [6.875, 5.515, 12.728], [6.892, 3.44, 7.264], [8.581, 0.699, 14.687], [9.544, 8.254, 8.36], [1.056, 6.641, 6.03], [0.803, 5.845, 14.122], [9.36, 8.933, 10.782], [0.783, 10.248, 9.538], [3.296, 7.754, 8.008], [2.926, 1.389, 6.883], [8.011, 1.134, 7.144], [0.178, 2.029, 11.015], [3.68, 3.816, 12.083], [10.473, 7.84, 5.847], [5.292, 7.533, 6.112], [9.605, 1.288, 7.116], [10.063, 10.273, 6.734], [5.551, 0.261, 9.749], [0.107, 3.94, 6.396], [7.954, 8.522, 6.257], [10.096, 2.412, 6.008], [6.372, 6.99, 12.298], [9.933, 0.427, 17.288], [3.997, 1.484, 17.116], [2.419, 4.329, 22.7], [9.138, 0.828, 24.082], [2.798, 0.745, 20.534], [5.137, 7.834, 22.506], [3.892, 0.83, 24.091], [6.552, 2.579, 22.981], [3.707, 6.836, 19.453], [1.066, 7.51, 15.264], [3.809, 8.74, 14.077], [10.389, 4.332, 22.496], [1.681, 2.494, 20.83], [10.388, 0.831, 22.5], [5.188, 2.583, 24.458], [5.484, 8.576, 18.244], [5.137, 0.834, 22.504], [1.305, 6.08, 22.982], [9.216, 3.362, 19.76], [6.584, 9.539, 20.783], [6.783, 2.709, 20.774], [10.386, 7.831, 22.496], [2.418, 7.832, 22.701], [0.78, 2.825, 18.378], [10.436, 2.582, 24.456], [7.996, 9.581, 24.505], [7.995, 6.076, 24.51], [5.297, 2.462, 18.446], [6.552, 9.58, 22.984], [3.74, 9.218, 20.474], [6.485, 6.264, 20.732], [2.745, 2.58, 24.517], [5.388, 7.971, 20.245], [7.344, 0.849, 20.353], [1.987, 0.347, 18.646], [2.746, 9.581, 24.516], [1.557, 5.97, 20.968], [3.89, 7.83, 24.093], [7.667, 0.83, 22.69], [5.138, 4.337, 22.506], [2.417, 0.83, 22.703], [7.168, 1.351, 18.36], [1.305, 2.58, 22.985], [4.558, 1.314, 19.826], [3.166, 5.732, 17.751], [10.256, 6.38, 16.554], [10.437, 9.576, 24.456], [9.141, 7.826, 24.082], [9.21, 2.192, 18.104], [7.994, 2.578, 24.505], [0.585, 4.241, 20.18], [10.588, 9.926, 19.004], [1.304, 9.579, 22.984], [2.207, 7.775, 20.467], [7.668, 4.33, 22.691], [1.385, 1.956, 15.865], [8.946, 3.526, 16.768], [1.142, 5.446, 18.584], [7.664, 7.828, 22.698], [3.89, 4.33, 24.092], [10.436, 6.077, 24.453], [9.14, 4.327, 24.081], [1.274, 9.705, 20.847], [9.239, 8.55, 18.221], [5.187, 6.081, 24.468], [5.09, 6.24, 16.992], [2.744, 6.081, 24.512], [7.666, 4.779, 19.949], [1.012, 8.047, 18.9], [3.714, 3.78, 18.381], [5.189, 9.582, 24.462], [6.55, 6.078, 22.989], [6.572, 4.048, 18.389], [9.96, 6.678, 18.403], [8.491, 9.435, 16.263], [2.211, 9.545, 15.464], [4.37, 2.598, 12.856], [1.796, 6.064, 12.319], [2.515, 7.26, 16.642], [10.486, 4.198, 15.277], [6.202, 4.108, 14.932], [2.312, 2.673, 17.248], [0.481, 0.431, 14.666], [3.377, 9.767, 17.258], [5.127, 7.632, 13.098], [9.238, 0.594, 19.879], [9.6, 5.77, 20.151], [4.825, 8.76, 15.844], [2.226, 4.36, 16.398], [7.283, 5.158, 16.479], [10.12, 8.867, 15.108], [8.276, 0.351, 12.108], [3.652, 5.275, 12.722], [8.138, 6.042, 18.322]]}, "notes_on_the_results": {"known_limit": "Where our DFT code holds a lanthanide's 4f shell in the core, it uses pslibrary's PAW files with an added f projector. That projector was set by agreement with VASP, so a repeat in VASP isn't wholly independent. "}, "run_times": ["melt and quench of 2 cells with the learned potential PET-MAD, 64 runs (166 atoms): 2,017 to 4,886 s each on 4 vCPUs (AMD EPYC, Intel Xeon).", "r²SCAN relaxation in our DFT code, 128 runs (166 atoms): 128 to 1,450 s each on 16 vCPUs (AMD EPYC, Intel Xeon).", "HSE06 single point in our DFT code, 4 runs (166 atoms): 413 to 630 s each on 16 vCPUs (AMD EPYC)."]}